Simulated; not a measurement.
{"formula": "Mg8IrAu2", "space_group": "C2/m", "property": "surface energy and work function", "of": {"face": "(0 1 0)", "termination": "Mg8IrAu2, with Mg8IrAu2 at 2.28 Å beneath it as cut"}, "method": {"name": "r²SCAN on a slab", "program": "dft", "known_error": "In our r²SCAN tests, work functions were 0.2 eV too low on average and up to 0.7 (37 faces of 16 crystals), and five elements' mean surface energies within 21% of measurement; compounds' are untested."}, "notes": ["The surface stress is rough: in our test on one face of a metal, it went from 0.8 to 1.9 N/m with the mesh and the thickness.", "The cut breaks 19.7 Mg–Mg (2.97 to 3.34 Å), 13.1 Mg–Au (2.77 to 2.98 Å) and 4.4 Mg–Ir (2.76 Å) bonds per nm², for the two new faces together.", "The slab is bare and stoichiometric. A learned potential (PET-OMat) chose its cut and starting positions, from which r²SCAN relaxed it, with its middle held. A reconstruction may have been missed, and no other thickness was tried.", "The values leave out spin–orbit coupling."], "values": {"surface_energy_J_per_m2": 0.99, "work_function_eV": 3.84, "tensile_surface_stress_averaged_over_directions_N_per_m": 1.1, "outer_atoms_move_out_from_slab_middle_A": {"Ir": -0.52, "Mg": {"least": -0.13, "greatest": 0.25}, "Au": -0.17}}, "structure": {"cell": {"a": 15.081, "b": 4.553, "c": 6.569, "beta": 112.65}, "sites": [["Mg", "4i", 0.1056, 0, 0.4304], ["Mg", "4i", 0.1622, 0, 0.9285], ["Mg", "4i", 0.3188, 0, 0.7502], ["Mg", "4i", 0.4778, 0, 0.2127], ["Ir", "2a", 0, 0, 0], ["Au", "4i", 0.3175, 0, 0.3243]], "relaxed_in": "r²SCAN", "starting_structure": "a calculated one from the Alexandria database", "slab": {"atoms": 55, "thickness_A": 11.4, "surface_cell": {"a": 6.57, "b": 13.94, "gamma": 86.9}}}, "ground_state": {"method": "r²SCAN", "program": "dft", "energy_above_hull_meV_per_atom": 28, "magnetic_order": "none"}, "run_times": {"this_property": ["The learned potential PET-OMat, first guess at the structure, which DFT may not use (11 atoms): 9 s on 4 vCPUs (AMD EPYC).", "The learned potential PET-OMat, screening and relaxations of candidate slabs, 4 runs (at most 112 atoms): from 50 s (1 face) to 8.3 min (15 faces) on 16 vCPUs (AMD EPYC), summing to 14 min.", "r²SCAN relaxation in a fixed cell, 3 runs (cell with vacuum): from 58 s (22 atoms, 64 k-points, 5 steps) to 94 s (55 atoms, 18 k-points, 4 steps) on 16 vCPUs (Intel Xeon), summing to 3.9 min.", "r²SCAN single point, 6 runs: from 36 s (11 atoms, 1,008 k-points) to 2.1 min (55 atoms, 36 k-points, cell with vacuum) on 16 vCPUs (Intel Xeon), summing to 7.5 min.", "Together these used 6.9 vCPU-hours.", "These runs were for 3 cuts of its faces together."]}}